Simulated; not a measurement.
{"formula": "CaSc3Ru2", "space_group": "P4/mmm", "property": "electric field gradients and quadrupole couplings", "method": {"name": "r²SCAN", "program": "dft", "known_error": "In our tests on 74 crystals, 83 quadrupole couplings of various elements lay typically 10% from the measured ones, and within 25% four times in five, though small ones can be far off."}, "notes": ["The gradients are for atoms at rest. Vzz is the tensor's principal value of largest size. A coupling is the size of eQVzz/h, for the isotope's tabulated quadrupole moment Q (Stone, IAEA, INDC(NDS)-0833, 2021). A site's number counts its element's sites in the structure's order."], "caution": "Some of these results are doubtful; see the notes after them.", "values": {"sites": {"Ca": {"Vzz_1e21_V_per_m2": -1.94, "asymmetry": 0.0, "isotope": "43Ca", "quadrupole_coupling_size_MHz": 1.92, "highest_NQR_line_MHz": 0.411}, "Sc1": {"Vzz_1e21_V_per_m2": -0.49, "asymmetry": 0.0, "Vzz_axis": "along c (towards a neighbouring Sc)", "isotope": "45Sc", "quadrupole_coupling_size_MHz": 2.63, "highest_NQR_line_MHz": 0.564}, "Sc2": {"Vzz_1e21_V_per_m2": 2.4, "asymmetry": 0.0, "Vzz_axis": "along c", "isotope": "45Sc", "quadrupole_coupling_size_MHz": 12.8, "highest_NQR_line_MHz": 2.73}, "Ru": {"Vzz_1e21_V_per_m2": 3.15, "asymmetry": 0.0, "isotope": "101Ru", "quadrupole_coupling_size_MHz": 35.0, "highest_NQR_line_MHz": 10.5}}}, "structure": {"cell": {"a": 3.263, "c": 11.961}, "sites": [["Ca", "1a", 0, 0, 0], ["Sc", "1d", 0.5, 0.5, 0.5], ["Sc", "2h", 0.5, 0.5, 0.2445], ["Ru", "2g", 0, 0, 0.3623]], "relaxed_in": "r²SCAN", "starting_structure": "a guess, made by putting other elements into another crystal's structure, and relaxing or resizing it with learned potentials"}, "ground_state": {"method": "r²SCAN", "program": "dft", "energy_above_hull_meV_per_atom": 62, "magnetic_order": "none"}, "notes_on_the_results": {"notes": ["At Ca and Ru, a coarser mesh of k-points may change the gradient by up to a quarter, or by 0.04 × 10²¹ V/m² where it is small."]}, "run_times": {"this_property": ["r²SCAN single point with electric field gradients (6 atoms, 3,240 k-points): 12 s on 16 vCPUs (AMD EPYC).", "r²SCAN single point with electric field gradients (6 atoms, 1,452 k-points): 18 s on 4 vCPUs (AMD EPYC).", "Together these used 4.4 vCPU-minutes."]}}